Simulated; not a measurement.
{"title": "The residual resistivity of amorphous W45N30O25", "composition, at.%": {"W": 45.0, "N": 30.0, "O": 25.0}, "series": ["The residual resistivity of amorphous W–N–O with W:N about 3:2", "The residual resistivity of amorphous W–N–O with about 25 at.% O"], "method": "The Kubo–Greenwood formula, summed by our own script on the levels and velocities of plane-wave PAW DFT in VASP 6.6.1, in r²SCAN, PBEsol and LDA, all on structures that PBEsol relaxed at 520 eV on 2×2×2 k-points. Each method has one self-consistent run on each cell, on 8 other inequivalent k-points, at 400 eV, with a Gaussian smearing of 0.1 eV and the PBE PAW datasets N, O and W. The runs have no spin, and no moments were tried. A periodic cell conducts perfectly by itself, so each one's conductivity, as a mean over directions, was summed with an added scattering rate η of 0.1 to 0.5 eV (a Lorentzian's half width), and fitted to 1/(ρ + aη) + cη. The result is the cells' mean ρ, and the extrapolation is our own. The atoms are at rest, so it leaves out phonons, as well as grain boundaries, surfaces, spin–orbit coupling and localisation beyond the cell.", "structures found by": "Three glasses of 140 atoms in a cube were quenched on the learned potential PET-MAD-XS, which has no spin, with every mass set to 40 u. Each random packing was held at 4200 K for 4 ps, cooled to 1260 K at a fixed volume, in 20 ps, and then further at zero pressure. The learned potential PET-MAD relaxed its atoms, and PBEsol then relaxed those and its volume. That is a far faster quench than any real one, and a deposited film may be less dense, differently ordered, partly crystalline or of several phases.", "our tests": "We haven't tested the size of the glass's cell, or the speed of its quench.", "lab check": "This method missed its lab check on glasses. r²SCAN (or PBEsol, for one with moments) was off by a factor of 1.5 on average, where our limit for passing is 1.35, against the measured resistivities of 14 amorphous alloys of transition metals with Si, Al or N. It was too low for 12 of them, and sevenfold too low for the richest in Si. It also put two of Ti with Si in the wrong order, among three pairs that differ only in composition. All were of two elements, only one had N, and none had Cu, Ru, Rh, Ir, B, C, O or two transition metals.", "doubts": ["Some of these results are doubtful; see the notes after them."], "results": {"r²SCAN": {"the residual resistivity, in µΩ·cm": 403, "the same from each cell alone, µΩ·cm": [374, 417, 420], "the same from η of 0.2 to 0.6 eV, µΩ·cm": 400, "states at the Fermi level, per eV and atom": 0.33}, "PBEsol": {"the residual resistivity, in µΩ·cm": 359, "the same from each cell alone, µΩ·cm": [329, 371, 378], "the same from η of 0.2 to 0.6 eV, µΩ·cm": 358, "states at the Fermi level, per eV and atom": 0.37}, "LDA": {"the residual resistivity, in µΩ·cm": 355, "the same from each cell alone, µΩ·cm": [324, 368, 374], "the same from η of 0.2 to 0.6 eV, µΩ·cm": 354, "states at the Fermi level, per eV and atom": 0.37}}, "the methods' range, as % of their mean": 13, "each element's rough share of the states at the Fermi level within the atoms' spheres, in r²SCAN, %": {"W": 87, "N": 7, "O": 6}, "the relaxed cells, in PBEsol": {"density, g/cm³": 11.9, "shortest and typical distance from an atom of the first element to the nearest of the second, Å": {"O–O": [2.34, 2.56], "O–N": [2.3, 2.63], "O–W": [1.73, 1.95], "N–N": [2.39, 2.73], "N–W": [1.79, 1.96], "W–W": [2.5, 2.69]}}, "the first cell": {"vectors, Å": [[11.974, 0.0, 0.0], [0.0, 11.974, 0.0], [0.0, 0.0, 11.974]], "atoms, Å": [["N", 8.08, 6.07, 9.56], ["N", 9.73, 4.5, 1.71], ["N", 0.53, 0.05, 0.99], ["N", 11.74, 11.87, 5.06], ["N", 7.93, 0.28, 4.75], ["N", 10.74, 5.23, 8.91], ["N", 2.96, 0.78, 8.59], ["N", 5.66, 8.56, 11.28], ["N", 9.3, 9.61, 4.75], ["N", 0.84, 6.41, 7.78], ["N", 0.36, 8.91, 5.08], ["N", 5.24, 1.07, 11.74], ["N", 10.99, 10.31, 7.1], ["N", 0.75, 2.15, 3.35], ["N", 1.53, 10.57, 2.99], ["N", 3.96, 2.31, 6.33], ["N", 7.34, 6.07, 3.9], ["N", 10.11, 6.0, 11.44], ["N", 7.64, 3.53, 10.99], ["N", 6.18, 10.97, 1.5], ["N", 9.82, 1.86, 3.99], ["N", 7.38, 6.76, 0.08], ["N", 10.2, 2.8, 9.69], ["N", 10.58, 10.79, 9.99], ["N", 8.95, 0.47, 8.23], ["N", 4.52, 3.46, 3.51], ["N", 1.84, 5.12, 4.49], ["N", 8.81, 1.31, 0.23], ["N", 5.81, 4.05, 7.64], ["N", 5.75, 7.75, 8.51], ["N", 5.8, 4.43, 0.99], ["N", 1.58, 9.34, 7.74], ["N", 7.33, 2.26, 6.58], ["N", 4.18, 3.26, 10.24], ["N", 11.78, 2.89, 0.73], ["N", 11.82, 2.0, 6.6], ["N", 5.79, 9.6, 5.1], ["N", 4.26, 4.95, 5.86], ["N", 5.05, 11.92, 3.65], ["N", 7.42, 10.34, 7.27], ["N", 9.93, 7.63, 2.46], ["N", 0.72, 6.47, 0.86], ["O", 3.61, 5.38, 0.09], ["O", 1.11, 2.88, 9.22], ["O", 3.5, 5.61, 8.46], ["O", 2.76, 8.38, 11.85], ["O", 9.92, 8.03, 7.7], ["O", 8.94, 5.7, 6.72], ["O", 0.52, 4.77, 10.79], ["O", 7.22, 8.84, 3.06], ["O", 8.57, 9.21, 0.85], ["O", 3.7, 10.86, 0.49], ["O", 1.6, 10.7, 10.25], ["O", 4.23, 11.18, 10.05], ["O", 7.77, 8.08, 6.2], ["O", 10.63, 6.72, 5.23], ["O", 2.43, 7.81, 2.23], ["O", 5.59, 0.45, 6.2], ["O", 7.61, 11.22, 11.03], ["O", 4.86, 8.7, 1.74], ["O", 0.18, 4.73, 2.39], ["O", 1.76, 4.07, 7.32], ["O", 11.72, 0.96, 10.98], ["O", 2.45, 3.61, 1.63], ["O", 10.92, 10.54, 2.95], ["O", 11.22, 4.46, 6.53], ["O", 8.67, 11.41, 2.53], ["O", 8.97, 8.59, 10.2], ["O", 5.57, 1.2, 9.12], ["O", 4.3, 10.19, 7.25], ["O", 2.19, 6.5, 10.24], ["O", 3.52, 8.98, 9.48], ["O", 2.54, 1.45, 11.63], ["O", 10.35, 4.28, 4.16], ["O", 0.3, 9.22, 0.14], ["O", 11.72, 7.7, 10.14], ["O", 10.24, 11.05, 0.43], ["W", 11.49, 4.88, 0.46], ["W", 10.22, 2.97, 5.71], ["W", 1.29, 6.27, 2.92], ["W", 7.77, 0.2, 6.7], ["W", 9.09, 6.35, 1.19], ["W", 4.49, 0.2, 1.65], ["W", 6.34, 6.9, 10.18], ["W", 1.09, 1.13, 8.04], ["W", 1.37, 1.24, 5.28], ["W", 1.89, 8.89, 3.77], ["W", 1.53, 4.97, 9.15], ["W", 1.35, 7.84, 6.54], ["W", 6.16, 7.58, 4.61], ["W", 8.83, 2.52, 8.05], ["W", 9.32, 4.42, 10.35], ["W", 7.55, 6.76, 7.72], ["W", 0.06, 10.92, 11.41], ["W", 1.12, 7.59, 11.44], ["W", 3.18, 6.53, 5.12], ["W", 9.06, 10.15, 11.15], ["W", 6.28, 2.9, 2.4], ["W", 1.43, 1.82, 1.1], ["W", 10.95, 6.34, 7.18], ["W", 3.04, 11.56, 3.87], ["W", 6.05, 8.94, 6.97], ["W", 11.34, 7.66, 3.87], ["W", 5.4, 9.93, 3.23], ["W", 4.95, 1.76, 4.61], ["W", 8.57, 3.18, 0.76], ["W", 7.77, 2.41, 4.55], ["W", 10.02, 6.96, 9.56], ["W", 11.08, 3.01, 2.72], ["W", 6.73, 8.39, 1.02], ["W", 5.78, 4.8, 4.47], ["W", 0.22, 10.74, 8.64], ["W", 3.56, 0.22, 6.59], ["W", 4.07, 9.53, 11.16], ["W", 2.86, 10.66, 8.62], ["W", 11.41, 3.34, 8.2], ["W", 4.1, 5.18, 10.29], ["W", 3.97, 1.34, 10.31], ["W", 10.58, 0.33, 6.88], ["W", 3.77, 9.41, 5.42], ["W", 2.81, 2.32, 3.21], ["W", 8.53, 4.59, 3.46], ["W", 4.24, 7.14, 2.87], ["W", 6.83, 4.4, 9.31], ["W", 2.66, 3.88, 5.78], ["W", 5.17, 5.93, 7.37], ["W", 9.22, 9.67, 6.57], ["W", 7.0, 0.6, 0.47], ["W", 7.6, 4.35, 6.51], ["W", 4.06, 4.7, 1.88], ["W", 6.58, 6.01, 1.98], ["W", 10.49, 0.86, 9.44], ["W", 9.23, 9.47, 2.86], ["W", 0.27, 0.12, 2.97], ["W", 5.59, 2.07, 7.49], ["W", 1.04, 10.64, 6.13], ["W", 9.86, 11.76, 4.25], ["W", 6.91, 0.25, 3.01], ["W", 10.68, 1.17, 0.74], ["W", 5.85, 3.04, 11.56]]}, "notes_on_the_results": {"doubts": ["Above about 300 µΩ·cm, localisation and the functionals' too small gaps matter, so the true value may be far higher.", "A relaxation stopped early, with forces of up to 0.18 eV/Å and pressures of up to 0.0 GPa."]}, "run_times": ["melting and quenching, on the learned potential PET-MAD-XS, 3 runs (140 atoms): 1,369 to 1,600 s each on 4 vCPUs (AMD EPYC).", "relaxations with the learned potential PET-MAD, and not DFT, 3 runs (140 atoms): 31 to 50 s each on 4 vCPUs (AMD EPYC, Intel Xeon).", "PBEsol relaxation, in VASP, 8 runs (140 atoms): 677 to 2,787 s each on 32 vCPUs (AMD EPYC, Intel Xeon).", "r²SCAN single point with optical matrix elements, in VASP, 3 runs (140 atoms): 808 to 1,191 s each on 32 vCPUs (AMD EPYC).", "PBEsol single point with optical matrix elements, in VASP, 3 runs (140 atoms): 651 to 838 s each on 32 vCPUs (AMD EPYC).", "LDA single point with optical matrix elements, in VASP, 3 runs (140 atoms): 506 to 793 s each on 32 vCPUs (AMD EPYC, Intel Xeon)."]}